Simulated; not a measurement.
{"formula": "Pa2H2Te3", "space_group": "Immm", "property": "band gap", "method": {"name": "HSE06, without phonons or spin–orbit coupling", "program": "dft", "known_error": "We have no test on such magnets, and in our tests on four magnetic dioxides of actinides HSE06 missed the measured gap by 0.3 eV on average."}, "notes": ["The least direct gap is taken within one spin.", "HSE06's band edges were sought on its k-mesh, at points where the ground state's bands lie at or near their edges, and where its own levels pointed to a narrower gap. So a place that symmetry doesn't fix is usually taken from those bands, and is only rough.", "HSE06 with spin–orbit coupling isn't set up here for magnets.", "Spin–orbit coupling, which is left out, splits a partly filled f shell, and may change this gap markedly.", "Coordinates of k are in the reciprocal axes of the conventional cell.", "The remaining notes are on the crystal's structure and ground state.", "Few compounds of Pa have been made, so a missing competing phase is likelier than usual.", "A partly filled 5f shell has several states in r²SCAN, and a calculation can end in one that is up to 0.1 eV per atom above the lowest, with another gap and another ranking of the magnetic orders. In our tests, r²SCAN's volumes for metals with moments on uranium, plutonium or americium ran from 6% too small to 15% too large.", "The ground state's moments on protactinium are the spins alone, without the orbital moments that spin–orbit coupling brings. The real moments on protactinium, and their order, may be quite different, and in many such metals they vanish.", "DFT can miss strong correlation in the 5f bands of protactinium, so the real states at the Fermi level may be quite different.", "r²SCAN can give a metal moments that are too large, or that the real one lacks, and can choose the wrong order."], "caution": "Some of these results are doubtful; see the notes after them.", "structure": {"cell": {"a": 4.089, "b": 4.243, "c": 18.531}, "sites": [["Pa", "4i", 0, 0, 0.3754], ["H", "4j", 0.5, 0, 0.418], ["Te", "2b", 0, 0.5, 0.5], ["Te", "4i", 0, 0, 0.1919]], "relaxed_in": "r²SCAN", "starting_structure": "a calculated one from the Alexandria database"}, "values": {"band_gap_eV": 0.26, "gap_type": "indirect", "valence_top_at": "Γ", "conduction_bottom_at": "zone-boundary point k = (0, 0, 1)", "least_direct_gap_eV": 0.5, "least_direct_gap_at": "near k = (0, 0, 0.59)", "band_gap_with_spin_orbit_eV": null, "sizes_of_the_largest_moments_within_atomic_spheres_μB": {"Pa": 0.76}}, "ground_state": {"method": "r²SCAN", "program": "dft", "energy_above_hull_meV_per_atom": 60, "band_gap_eV": 0.0, "band_gap_with_spin_orbit_eV": 0.0, "magnetic_order": "ferromagnetic", "kind_of_order_is_decided_in_this_method": false}, "notes_on_the_results": {"notes": ["Both edges belong to the majority spin.", "HSE06's state is the lower of two that were found with the d or f orbitals filled differently, by 2 meV per atom.", "The remaining notes are on the crystal's structure and ground state.", "The magnetic order is undecided, since the lowest states are too close to rank with confidence.", "The ground state's bands, in r²SCAN, touch or overlap only slightly, and that functional can close a real gap.", "Spin–orbit coupling takes the ground state's density of states at the Fermi level from 0.15 to 0.24 per eV per atom."]}, "run_times": {"this_property": ["HSE06 single point with band energies, 4 runs (7 atoms, 147 k-points, spin-polarised): from 12 min (bands at 14 k-points) to 17 min (bands at 15 k-points) on 16 vCPUs (Intel Xeon), summing to 57 min.", "PBEsol+U single point, 2 runs (7 atoms, 25 k-points, spin-polarised): 14 to 17 s each on 4 vCPUs (Intel Xeon).", "PBEsol+U search for the lowest filling of the orbitals (7 atoms, 25 k-points, spin-polarised, light settings): 84 s on 4 vCPUs (Intel Xeon).", "Together these used 15 vCPU-hours."]}}